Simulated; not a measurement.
{"formula": "K2Ni2HfSe4", "space_group": "P-1", "property": "a calculation that gave no result", "of": {"calculation": "a fit to the energies of spin orders", "settings": {"transition": "Néel"}}, "method": {"name": "a fit to the energies of spin orders, for the crystal as relaxed in r²SCAN", "program": "The DFT code for the ground state"}, "notes": ["The remaining notes are on the crystal's structure and ground state.", "r²SCAN's large moments can open a gap in a chalcogenide or pnictide of Fe, Co or Ni that is really a metal, as FeSe is, though a real gap may also be over twice as wide.", "r²SCAN can choose the wrong magnetic order, or give one to a crystal that really has none."], "caution": "Some of these results are doubtful; see the notes after them.", "structure": {"cell": {"a": 3.864, "b": 7.459, "c": 7.798, "alpha": 108.54, "beta": 90.53, "gamma": 104.99}, "sites": [["K", "2i", 0.1388, 0.2674, 0.5612], ["Ni", "2i", 0.3456, 0.6196, 0.0063], ["Hf", "1a", 0, 0, 0], ["Se", "2i", 0.1758, 0.3903, 0.1822], ["Se", "2i", 0.4779, 0.957, 0.2249]], "relaxed_in": "r²SCAN", "starting_structure": "a calculated one from the Alexandria database"}, "ground_state": {"method": "r²SCAN", "program": "dft", "energy_above_hull_meV_per_atom": 43, "magnetic_order": "antiferromagnetic"}, "notes_on_the_results": {"notes": ["Those differ slightly, which adds to the error of any difference between the runs, and can by itself fail a check.", "The calculation in r²SCAN gave no ordering temperature. The couplings were to be fitted to the energies of collinear orders. 15 runs were made, in cells of up to 36 atoms, of which 7 are left out, for moments that changed their sizes or directions. The k-meshes have 24 to 48 points. That leaves too few to fix the couplings, so there are no values. Spins that turn over or change size with their order don't follow a Heisenberg model.", "The remaining notes are on the crystal's structure and ground state.", "The crystal's relaxation began in space group C2/m with 9 atoms in the primitive cell, and didn't keep that symmetry.", "Against the structure on which the magnetic orders were first compared, the lowest one's relaxation shifts atoms by up to 0.14 Å.", "The ground state's band edges weren't searched for again with spin–orbit coupling, so its gap with that may be too wide."]}, "run_times": {"this_calculation": ["r²SCAN single point, 16 runs (spin-polarised): from 19 s to 2.3 min (both of those: 36 atoms, 24 k-points) on 16 vCPUs (Intel Xeon), summing to 15 min.", "r²SCAN single point, 3 runs (spin-polarised): from 3.3 min (36 atoms, 24 k-points) to 16 min (18 atoms, 48 k-points) on 16 vCPUs (Intel Xeon), summing to 22 min.", "Together these used 10 vCPU-hours."]}}